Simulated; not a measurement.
{"formula": "RbBiCr4O14", "space_group": "P2_1/c", "property": "point defect", "of": {"defect": "interstitial H"}, "method": {"name": "HSE06 supercell at one k-point, with the atoms held where r²SCAN left them after a search in PBEsol, and corrected for its size", "program": "VASP 6.6.1, with our DFT code for the band gap and the permittivities, and pydefect 0.10.1 for the correction"}, "notes": ["Charges from +1 to −1 were calculated, in a supercell of 160 atoms whose images lie 12.0 Å apart. There, at one mean-value k-point, away from Γ, VASP relaxed eleven defect structures with PBEsol, and then, with r²SCAN, the best at each charge that the defect held. A relaxation stops, often at its first step in the second functional, once it is predicted to gain under 4 meV more in the first or 8 meV in the second, and that gain is counted. One that runs out of steps may have up to 50 meV left. The size correction (after Kumagai and Oba) uses a static permittivity of 8 to 22 by axis.", "Only its likeliest places were calculated, so a lower one may have been missed. Only the nearest neighbours are listed, so longer bonds may be left out.", "In such a compound of Bi and Cr, HSE06's gap may be too wide as well as too narrow, and the levels' depths err with it."], "caution": "Some of these results are doubtful; see the notes after them.", "values": {"host_band_gap_eV": 3.42, "stable_charges": [1, 0], "transition_levels": [{"charges": "+1/0", "above_valence_band_eV": 1.87, "below_conduction_band_eV": 1.55}]}, "structure": {"cell": {"a": 8.88, "b": 17.04, "c": 8.3, "beta": 91.71}, "sites": [["Rb", "4e", -0.0029, 0.1234, 0.2639], ["Bi", "4e", 0.4913, 0.1245, 0.2911], ["Cr", "4e", 0.2341, 0.0518, 0.6315], ["Cr", "4e", 0.2695, 0.7033, 0.8377], ["Cr", "4e", 0.2846, 0.1845, 0.9159], ["Cr", "4e", 0.2984, 0.5589, 0.5871], ["O", "4e", 0.0566, 0.0476, 0.6387], ["O", "4e", 0.1267, 0.7066, 0.9466], ["O", "4e", 0.126, 0.2217, 0.8736], ["O", "4e", 0.1637, 0.5176, 0.4907], ["O", "4e", 0.2243, 0.6444, 0.6706], ["O", "4e", 0.2794, 0.1, 0.4705], ["O", "4e", 0.3035, 0.5369, 0.1335], ["O", "4e", 0.2933, 0.1607, 0.1086], ["O", "4e", 0.308, 0.7071, 0.2755], ["O", "4e", 0.3096, 0.1007, 0.7994], ["O", "4e", 0.3663, 0.5016, 0.7269], ["O", "4e", 0.4099, 0.6643, 0.9348], ["O", "4e", 0.4172, 0.2449, 0.8711], ["O", "4e", 0.4299, 0.5839, 0.4642]], "relaxed_in": "r²SCAN", "starting_structure": "a measured one from the Crystallography Open Database"}, "ground_state": {"method": "r²SCAN", "program": "our DFT code", "energy_above_hull_meV_per_atom": 1, "magnetic_order": "none"}, "notes_on_the_results": {"notes": ["VASP then ran HSE06 on three of the defect's structures and on the perfect cell, with the atoms held. Those are the states that were stable in r²SCAN or might become so, and the hybrid hasn't tested any other charge. The valence-band top is the perfect cell's highest level, moved by r²SCAN's step from its k-point to the true top, and the gap of 3.4 eV is HSE06's by our DFT code. These values leave out spin–orbit coupling, which narrows the ground state's gap by 0.06 eV.", "As the Fermi level rises through the gap, the defect's charge goes from +1 to 0. (+1/0) lies 1.87 eV above the valence-band top and 1.55 eV below the conduction-band bottom. No negative state was found to be stable in the gap.", "Counting from the valence-band top, the study from r²SCAN's energies, in the same gap, has (+1/0) at 2.16 eV.", "At a charge of +1, it has 1 O at 1.03 Å. At a charge of 0, with one unpaired electron and 80% of the atoms' spin on one Cr, it has 1 O at 0.98 Å.", "At a charge of 0, HSE06 leaves a force of 0.8 eV/Å, net of any in the perfect cell, on an atom, so that state might gain up to some tenths of an eV by relaxing.", "The remaining notes are on the crystal's structure and ground state.", "Without spin–orbit coupling, a wide gap in r²SCAN of an oxide of Bi is typically within about 10% of the measured edge of absorption."], "on_the_method": {"known_error": "This sort of defect wasn't checked systematically, but donors' levels deeper than 0.1 eV were 0.3 eV from measured ones on average, and anion vacancies' 0.5 eV."}}, "run_times": {"this_property": ["Our DFT code, r²SCAN single point (80 atoms, 8 k-points): 13 s on 16 vCPUs (AMD EPYC).", "Our DFT code, HSE06 single point with band energies (80 atoms, 4 k-points, bands at 3 k-points): 6.7 min on 32 vCPUs (AMD EPYC).", "Our DFT code, r²SCAN single point with band energies (80 atoms, 16 k-points, bands at 4 k-points): 65 s on 16 vCPUs (Intel Xeon).", "Our DFT code, r²SCAN DFPT Γ-point phonons, permittivity and Born charges with their ground state (80 atoms, 18 k-points, further k-points of its own for the field's response): 21 min on 16 vCPUs (AMD EPYC).", "pydefect, finite-size charge corrections, 13 runs: 2 to 3 s each on 4 vCPUs, summing to 29 s.", "Its runs, timed or not, include those on the perfect crystal, and the semilocal search for the defect's structures."]}}